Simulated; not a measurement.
{"formula": "C12H18Al2Cl6S2", "space_group": "C2/c", "property": "doping limits", "method": {"name": "r²SCAN+rVV10 supercells of the charged native defects, at one k-point, corrected for their size, and set against HSE06's band edges", "program": "VASP 6.6.1, with our DFT code for the band edges and the permittivity, and pydefect 0.10.1 for the correction", "known_error": "Where two crystals' limits differed by 0.75 eV or more, the one with the lower value had reached the higher measured carrier density in 26 of 26 p-type pairs, mostly against three oxides, and 36 of 47 n-type ones, and in wide gaps the limits can be too hopeful by 0.7 eV or more."}, "notes": ["A limit is the Fermi level at which the first of these native defects costs nothing, and says nothing of whether a dopant dissolves or is shallow. The growth may be as rich in Cl as the element is at 0 K, and isn't limited by the hot gas.", "The remaining notes are on the crystal's structure and ground state.", "In a crystal of molecules, the gap in r²SCAN+rVV10 was typically 35 to 45% narrower than by G₀W₀ in our tests."], "caution": "The crystal's structure or ground state is in some doubt; see the notes after the results.", "structure": {"cell": {"a": 18.17, "b": 10.844, "c": 13.141, "beta": 127.4}, "sites": [["Al", "8f", 0.1364, 0.1983, 0.2145], ["C", "8f", 0.0261, 0.1825, 0.7267], ["C", "8f", 0.0281, 0.4059, 0.7307], ["C", "8f", 0.0481, 0.0659, 0.6894], ["C", "8f", 0.0541, 0.2946, 0.7086], ["C", "8f", 0.1721, 0.5109, 0.0601], ["C", "8f", 0.2415, 0.0659, 0.8824], ["H", "8f", 0.0116, 0.0043, 0.8645], ["H", "8f", 0.0505, 0.5077, 0.216], ["H", "8f", 0.0711, 0.0855, 0.6313], ["H", "8f", 0.0952, 0.2941, 0.674], ["H", "8f", 0.1137, 0.4485, 0.0235], ["H", "8f", 0.1783, 0.4296, 0.6319], ["H", "8f", 0.1562, 0.5674, 0.9805], ["H", "8f", 0.2485, 0.1299, 0.9518], ["H", "8f", 0.224, 0.1174, 0.7992], ["S", "8f", 0.1393, 0.0273, 0.3265], ["Cl", "8f", 0.0052, 0.2511, 0.3969], ["Cl", "8f", 0.1742, 0.1346, 0.099], ["Cl", "8f", 0.2298, 0.329, 0.3543]], "relaxed_in": "r²SCAN+rVV10", "starting_structure": "a measured one from the Crystallography Open Database"}, "values": {"host_band_gap_eV": 5.2, "p_type_limit_above_valence_band_eV": null, "n_type_limit_below_conduction_band_eV": null, "growth_for_these_limits": "the only one that competing phases leave"}, "ground_state": {"method": "r²SCAN+rVV10", "program": "our DFT code", "energy_above_hull_meV_per_atom": 57, "magnetic_order": "none"}, "notes_on_the_results": {"notes": ["The limits are from vacancies of Al, C, H, S and Cl; interstitial Al, C, H, S and Cl; the antisites Al on C, Al on H, Al on S, Al on Cl, C on Al, C on H, C on S, C on Cl, H on Al, H on C, H on S, H on Cl, S on Al, S on C, S on H, S on Cl, Cl on Al, Cl on C, Cl on H and Cl on S. Of the sites of C and H, only three each were calculated. Net charges are in brackets, with any spin. The elements' usual charges are no guide here, so each is taken with its electrons paired at growing charges of both signs, up to one that is too great for it, and beyond 4 only as far as its ions' full charges lead. Unpaired electrons are tried where one of those states has a level for them. A listed state needn't be the defect's stable one anywhere in the gap, and at a high charge may include carriers that the host traps beside it. A defect that rebuilds its bonds in a way that wasn't calculated may cost less, which would make a limit too hopeful. The supercell has 80 atoms, and its images lie 10.6 Å apart. There, at one mean-value k-point, away from Γ, VASP relaxed 517 defect structures with PBEsol, and then, with r²SCAN+rVV10, each defect's best at each charge that it held. A relaxation stops, often at its first step in the second functional, once it is predicted to gain under 4 meV more in the first or 8 meV in the second, and that gain is counted. One that runs out of steps may have up to 50 meV left. The size correction (after Kumagai and Oba) uses a static permittivity of 3.1 to 3.6 by axis. Two starting structures weren't calculated, since by its atoms' distances each has a 2-haloethyl sulfide or selenide, a class that includes chemical weapons or their closest precursors. Other starting structures on the same site may have gone too, and this report's counts of starting structures and sites may still include them. So a lower state or site may have been missed, and that may be the real reason wherever a run is said to have failed.", "Aligned by the mean electrostatic potential, HSE06's valence-band top lies 0.38 eV below r²SCAN+rVV10's, and its conduction-band bottom 0.38 eV above r²SCAN+rVV10's, whose gap is 4.44 eV with the supercell's settings. HSE06 can make a gap this wide too narrow, and both limits too hopeful. In our tests the limits were up to 0.7 eV too hopeful in main-group oxides and nitrides, and the gaps fell shortest in salts, while those of titanates and a tantalate were about right. The chemical potentials are bounded by the crystal's competing phases, calculated in our DFT code with r²SCAN+rVV10 at 0 K, and by H₂ at 1000 K and 1 bar, with free energies from CODATA and the NIST-JANAF tables. Any lower form of its own formula is ignored. These energies put the crystal 57 meV per atom above its competing phases of other formulas, so it is taken as level with them, which narrows the chemical potentials' range or fixes them. No growth is in equilibrium with so unstable a crystal. Its own atoms' chemical potentials are on average 0.06 eV higher than those that are used, and one element's may be many times that, which could shift a limit either way.", "p-type limit: not settled, since the atoms didn't settle around the C vacancy (2+) and one form of S on C (2+) and the whole cell rearranged around H on C (+), which might pin first. The structures that did settle put it at 0.18 eV or more, counted from the valence-band top into the gap. With the Fermi level at that value, the Cl vacancy (+) costs nothing. This is with chemical potentials, counted from the elements at 0 K, of −3.13 eV for Al, 0.00 eV for C, −0.32 eV for H, −0.02 eV for S and −1.43 eV for Cl, in equilibrium with elemental C, solid AlCl₃ from the Materials Project, solid CH₄ from the Materials Project, solid Al₂S₃ from the Materials Project and solid AlC₂H₇SCl₄. By these energies the crystal can't form from H₂ at 1000 K and 1 bar (−0.71 eV for H).", "In that growth, with the Fermi level at the valence-band top, the formation energies, in the order in which the donors would pin it, are −0.18 eV for the Cl vacancy (+), −0.08 eV for interstitial H (+), 1.64 eV for Al on H (2+), 1.82 eV for S on C (2+), 1.03 eV for S on H (+), 1.09 eV for S on Cl (+), 1.14 eV for S on C (+, spin 1/2), 2.03 eV for interstitial Cl (+), 2.22 eV for the H vacancy (+), 2.46 eV for C on Al (+), 3.54 eV for Al on C (+), 3.55 eV for Al on H (+, spin 1/2), 3.80 eV for C on H (+) and 4.99 eV for C on Cl (+, spin 1). Where a defect costs more at a greater charge, by these energies it never takes that charge with the Fermi level in the gap. For the Al vacancy (+), a lower form of the H vacancy (+), the S vacancy (2+), interstitial Al (+), interstitial Al (3+), interstitial C (2+), interstitial S (2+), a lower form of Al on C (+), Al on C (3+), Al on C (5+), Al on S (+), Al on S (3+), Al on Cl (2+), Al on Cl (4+), C on H (3+), C on H (2+), C on S (2+), a lower form of C on Cl (+, spin 1), C on Cl (3+), C on Cl (2+), H on C (3+), H on S (+), S on Al (+), S on Al (3+), a lower form of S on H (+), a lower form of S on Cl (+), Cl on C (+), Cl on C (3+), Cl on H (2+) and Cl on S (+) there is only a rough estimate from PBEsol, by which each would pin the Fermi level later. Around the Cl vacancy (+), one Al atom nearby moves 1.4 Å away from the site, and then has 3 Cl at 2.08 to 2.32 Å and 1 S at 2.33 Å.", "n-type limit: not settled, since the atoms didn't settle around H on Al (2−) and H on C (−) and the whole cell rearranged around the Al vacancy (3−), interstitial S (2−), interstitial Cl (−), H on C (3−), H on S (−), H on S (3−), one form of S on H (−), S on Cl (3−), Cl on C (−) and one form of Cl on S (−), which might pin first. The structures that did settle put it at 1.21 eV or more, counted from the conduction-band bottom into the gap. With the Fermi level at that value, S on Cl (−) costs nothing. This is in the same growth.", "In that growth, with the Fermi level at the conduction-band bottom, the formation energies, in the order in which the acceptors would pin it, are −1.21 eV for S on Cl (−), −0.68 eV for interstitial H (−), −0.64 eV for the C vacancy (2−), −0.28 eV for S on H (−), 0.15 eV for the C vacancy (−, spin 1/2), 0.21 eV for C on S (−, spin 1/2), 0.34 eV for the H vacancy (−), 1.31 eV for C on S (2−), 1.22 eV for Cl on S (−), 1.67 eV for the Cl vacancy (−), 5.36 eV for interstitial C (2−), 3.25 eV for Al on C (−), 3.33 eV for Al on S (−), 4.26 eV for interstitial C (−, spin 1/2) and 5.40 eV for C on Cl (−, spin 1). Where a defect costs more at a greater charge, by these energies it never takes that charge with the Fermi level in the gap. For the Al vacancy (−), the C vacancy (4−), a lower form of the H vacancy (−), the H vacancy (3−), the S vacancy (2−), the S vacancy (4−), the Cl vacancy (3−), interstitial Al (−), interstitial Al (3−), a lower form of interstitial C (2−), interstitial C (4−), interstitial H (3−), interstitial S (4−), interstitial Cl (3−), a lower form of Al on C (−), Al on C (3−), Al on H (2−), Al on H (4−), Al on S (3−), Al on Cl (2−), Al on Cl (4−), C on Al (−), C on Al (3−), C on Al (5−), C on H (−), C on H (3−), C on H (5−), a lower form of C on S (2−), C on S (4−), a lower form of C on Cl (−, spin 1), C on Cl (3−), C on Cl (2−), H on Al (4−), H on Cl (2−), H on Cl (4−), S on Al (−), S on Al (3−), S on Al (5−), S on C (2−), S on C (4−), S on H (3−), Cl on Al (2−), Cl on Al (4−), Cl on C (3−), Cl on H (2−), Cl on H (4−) and Cl on S (3−) there is only a rough estimate from PBEsol, by which each would pin the Fermi level later. S on Cl (−) has 1 Al at 2.09 Å, where Cl had 1 Al at 2.12 Å, and lies 0.4 Å off the site.", "The Al vacancy (3+), the Al vacancy (2+), the C vacancy (4+), the H vacancy (3+), the H vacancy (2+), the S vacancy (4+), the Cl vacancy (3+), the Cl vacancy (2+), interstitial C (4+), interstitial C (3+), interstitial H (3+), interstitial H (2+), interstitial S (4+), interstitial S (3+), interstitial Cl (3+), interstitial Cl (2+), Al on C (7+), Al on H (4+), Al on H (3+), Al on S (5+), C on Al (3+), C on Al (2+), C on S (4+), H on Al (2+), H on C (5+), H on S (3+), H on Cl (2+), H on Cl (+), S on C (4+), S on C (3+), S on H (3+), S on H (2+), S on Cl (3+), S on Cl (2+), Cl on Al (2+), Cl on H (4+), Cl on S (3+) and Cl on S (2+) are left out, since each doesn't hold that charge here, and takes electrons from the valence band or from distant atoms. Interstitial H (2−), C on Al (7−) and Cl on S (2−) are left out, since each doesn't hold that charge here, and gives electrons to the conduction band or to distant atoms. Whether a defect holds a charge was tested only in PBEsol or r²SCAN, so a state that is left out might be held with the Fermi level between r²SCAN's band edge and HSE06's.", "The remaining notes are on the crystal's structure and ground state.", "The crystal's relaxation moved far from the starting structure.", "Its volume ends 8% smaller than in the measured structure from which it began. The calculation leaves out thermal and zero-point expansion."]}, "run_times": {"this_property": ["Our DFT code, r²SCAN single point, 2 runs (80 atoms): 9 s (16 k-points) and 35 s (45 k-points) on 16 vCPUs.", "Our DFT code, r²SCAN single point with band energies, 4 runs (80 atoms): from 20 s (3×3×3 k-mesh, bands at 4 k-points) to 49 s (16 k-points, bands at 48 k-points) on 16 vCPUs (Intel Xeon), summing to 2.1 min.", "Our DFT code, HSE06 single point with band energies (80 atoms, 9 k-points, bands at 3 k-points): 4.8 min on 32 vCPUs (Intel Xeon).", "Our DFT code, r²SCAN DFPT Γ-point phonons, permittivity and Born charges with their ground state (80 atoms, 16 k-points, further k-points of its own for the field's response): 2.6 min on 16 vCPUs (AMD EPYC).", "pydefect, finite-size charge corrections, 556 runs: 2 to 4 s each on 4 vCPUs, summing to 25 min.", "Our DFT code, r²SCAN DFPT permittivity and Born charges with their ground state (80 atoms, 16 k-points, further k-points of its own for the field's response): 51 s on 16 vCPUs (AMD EPYC).", "Our DFT code, RPA@r²SCAN dielectric matrix at one q-point with its ground state (80 atoms, 1 k-point, 4,290 empty bands, 100 eV screening cutoff): 4.9 min on 16 vCPUs (AMD EPYC).", "Our DFT code, DD-RSH-CAM single point (80 atoms, 9 k-points): 3.8 min on 32 vCPUs (Intel Xeon).", "Our DFT code, DD-RSH-CAM's screened stand-in single point with band energies (80 atoms, 9 k-points, bands at 3 k-points): 6.4 min on 32 vCPUs (Intel Xeon).", "Its runs, timed or not, include those on the perfect crystal, and any on an element, but not those behind its hull of competing phases."]}}